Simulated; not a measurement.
{"formula": "PdAg", "space_group": "C2/m", "property": "relaxed structure and formation energy", "method": {"name": "r²SCAN", "program": "dft", "known_error": "On alloys and other crystals with few anions or none in our tests, it missed measured formation enthalpies by 0.05 eV per atom and volumes by 1.5% on average. Its competing phases and elements may have used any of our builds. Put on one zero, their energies agreed within 0.13 meV per atom in nine of ten, but about one magnetic run in fifty ended in another state."}, "notes": ["A learned potential took the relaxation's first steps, and DFT finished it. No distortion of lower symmetry was looked for, except any that an order of spins or orbitals brings, so the crystal may be unstable against one.", "The hull is built from a list of measured and predicted phases of these elements, in the same method. Most of those were relaxed by a learned potential and then loosely by DFT, which in a few left the potential's cell as it was.", "In our tests the cohesive energies of 22 transition metals missed by 0.4 eV per atom on average, and a compound carries its elements' errors in proportion.", "The states at the Fermi level are averaged over about 0.1 eV.", "The formation energy is relative to fcc Pd (ferromagnetic in r²SCAN, unlike the real metal; the moments lower that metal by about 10 meV per Pd atom) and fcc Ag."], "values": {"formation_energy_eV_per_atom": -0.069, "energy_above_hull_meV_per_atom": 8, "cohesive_energy_eV_per_atom": 3.55, "band_gap_eV": 0.0, "states_at_fermi_level_per_eV_per_atom": 0.35, "unenhanced_sommerfeld_coefficient_mJ_per_K2_per_mol_of_atoms": 0.83, "density_g_per_cm3": 11.12, "volume_Å3_per_atom": 16.0, "magnetic_order": "none", "dimensions_of_bonding": 3, "is_polar": false, "nearest_neighbours_Å": {"Pd–Pd": 2.78, "Pd–Ag": 2.81}, "neighbours": {"Pd": "5 Pd (2 at 2.78, 2 at 2.84 and 1 at 2.85 Å) and 7 Ag (2 at 2.81, 3 at 2.83 and 2 at 2.85 Å) [cuboctahedron]", "Ag": "7 Pd (2 at 2.81, 3 at 2.83 and 2 at 2.85 Å) and 5 Ag (1 at 2.81, 2 at 2.84 and 2 at 2.86 Å) [cuboctahedron]"}, "lowest_mixture_of_other_formulas": [{"formula": "Pd4Ag5", "space_group": "C2/m", "share_of_atoms": 0.9, "formation_energy_eV_per_atom": -0.076, "structure_is_from": "Alexandria"}, {"formula": "Pd", "share_of_atoms": 0.1}], "energy_above_that_mixture_meV_per_atom": 0}, "structure": {"cell": {"a": 9.372, "b": 2.842, "c": 4.886, "beta": 100.36}, "sites": [["Pd", "4i", 0.1273, 0, 0.3782], ["Ag", "4i", 0.377, 0, 0.1278]], "relaxed_in": "r²SCAN", "before_relaxation": {"source": "a calculated one from the Alexandria database", "space_group": "C2/m", "cell": {"a": 9.489, "b": 2.867, "c": 4.943, "beta": 100.39}, "sites": [["Pd", "4i", 0.1275, 0, 0.3798], ["Ag", "4i", 0.377, 0, 0.127]]}}, "notes_on_the_results": {"notes": ["The crystal lies 8 meV per atom above another structure of this formula, one from the Materials Project in space group R-3m. That structure has a formation energy of −0.076 eV per atom and 16.0 Å³ per atom, and is listed with 2 atoms in its primitive cell. On its own mesh of k-points, that structure's gap is zero in r²SCAN.", "No lower state came from starting with parallel spins. The first, coarse run had moments, which died in the relaxation."]}, "run_times": {"relaxation_and_ground_state": ["The learned potential PET-MAD, first guess at the structure, which DFT may not use (4 atoms): 10 s on 4 vCPUs (AMD EPYC).", "r²SCAN single point, 4 runs (4 atoms): from 9 s (128 k-points, spin-polarised) to 26 s (560 k-points, spin-polarised, light settings) on 4 vCPUs (Intel Xeon), summing to 62 s.", "r²SCAN relaxation, 3 runs (4 atoms, 5 steps): from 6 s (648 k-points, spin-polarised) to 27 s (3,430 k-points) on 16 vCPUs, summing to 45 s.", "r²SCAN single point with band energies (4 atoms, 756 k-points, bands at 928 k-points): 7 s on 16 vCPUs (AMD EPYC).", "Together these used 19 vCPU-minutes."]}}